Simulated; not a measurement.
{"series": "on α-cristobalite SiO₂(101) with 4.9 single silanols per nm²: first TaL₅ binds at O–H and loses L as HL; and in this step H₂ replaces the grafted group's L with H, releasing HL", "what_changes": "the ligand L", "about": "These values are gathered from the members' own records, and the series may have further members that aren't given here. A pair of members is compared in the methods that have both. The methods disagree on it if two put it in opposite orders, each by more than any stated margin, and it's otherwise too close to tell if one is within that margin. Signs are counted likewise. A percentage is null where the mean size is within the margin. Agreement between methods doesn't show that they're right.", "quantities": [{"quantity": "the barrier from the lowest earlier minimum on the surface to the saddle, in eV", "methods_and_checks": ["Plane-wave PAW DFT on slabs in VASP 6.6.1, with no zero-point terms. A learned potential proposed the structures, r²SCAN+rVV10 converged them, and any other method is a single point on those. This sort of step missed our check against measurements. Against 4 measured apparent activation energies, of silanes with silica's OH and of water with Al–CH₃, with zero-point terms added, r²SCAN+rVV10 was off by 0.27 eV on average (31% of their mean size), and too low in 2. On the same structures the error was 0.26 eV (30%) in HSE06-D3(BJ), 0.28 eV (33%) in rev-vdW-DF2, 0.48 eV (56%) in RPBE. Of 5 differences over 0.3 eV between those cases, r²SCAN+rVV10 had the right sign in 3, and was off by 0.45 eV (55%) on average. One reference was measured in supercritical CO₂, and one is our slope through two measured rates. No barrier of a metal precursor, or on a nitride, was checked. As a rough test of energies, one molecule's ligand exchanges in r²SCAN+rVV10 released this share of a whole cycle's measured heat, which includes the film's condensation: 72% for Al₂O₃. These checks, and any counts of repeated searches, are from calculations in our DFT code, another code. On our DFT code's structures for 81 cases, VASP's barriers and energies differed from that code's by a mean 0.016 eV in r²SCAN+rVV10 (1.4% of their mean size), by 0.009 eV or less in HSE06-D3(BJ) and RPBE (under 1%), and by 0.031 eV in rev-vdW-DF2 (3%). In the 38 quickest of 64 cases that were repeated whole, r²SCAN+rVV10's values differed by a median 0.013 eV (1%). But three of those searches ended with another path or site, and had values up to fourfold, or 1.5 eV, apart. RPBE has no dispersion term, so can put a state that dispersion binds, as it does a large adsorbed molecule, far too high. The methods' agreement is therefore also counted without it. A value “on a cluster” is a hybrid's on the slab, corrected to the named method on a cluster that is cut from it, and so isn't independent of that hybrid's."], "members": [{"member": "Cl", "r²SCAN+rVV10": 1.36, "HSE06-D3(BJ)": 1.22, "rev-vdW-DF2": 1.36, "RPBE": 1.16, "ωB97M-V on a cluster": 1.39}, {"member": "NMe₂", "r²SCAN+rVV10": 0.9, "HSE06-D3(BJ)": 0.94, "rev-vdW-DF2": 0.96, "RPBE": 1.01, "ωB97M-V on a cluster": 1.03}], "agreement": {"margin": 0.03, "all methods but RPBE and ωB97M-V on a cluster": {"on_each_member's_sign": {"agree": 2, "disagree": 0}, "on_each_pair's_order": {"agree": 1, "disagree": 0}}, "all methods": {"on_each_member's_sign": {"agree": 2, "disagree": 0}, "on_each_pair's_order": {"agree": 1, "disagree": 0}}, "HSE06-D3(BJ) against r²SCAN+rVV10": {"on_each_member's_sign": {"agree": 2, "disagree": 0}, "on_each_pair's_order": {"agree": 1, "disagree": 0}, "mean_difference": -0.05, "mean_absolute_difference_as_percent_of_the_mean_size": 8.0, "mean_absolute_difference_in_changes_between_members_as_percent_of_their_mean_size": 39.1}, "rev-vdW-DF2 against r²SCAN+rVV10": {"on_each_member's_sign": {"agree": 2, "disagree": 0}, "on_each_pair's_order": {"agree": 1, "disagree": 0}, "mean_difference": 0.03, "mean_absolute_difference_as_percent_of_the_mean_size": 2.7, "mean_absolute_difference_in_changes_between_members_as_percent_of_their_mean_size": 13.0}, "RPBE against r²SCAN+rVV10": {"on_each_member's_sign": {"agree": 2, "disagree": 0}, "on_each_pair's_order": {"agree": 1, "disagree": 0}, "mean_difference": -0.045, "mean_absolute_difference_as_percent_of_the_mean_size": 13.7, "mean_absolute_difference_in_changes_between_members_as_percent_of_their_mean_size": 67.4}, "ωB97M-V on a cluster against r²SCAN+rVV10": {"on_each_member's_sign": {"agree": 2, "disagree": 0}, "on_each_pair's_order": {"agree": 1, "disagree": 0}, "mean_difference": 0.08, "mean_absolute_difference_as_percent_of_the_mean_size": 7.1, "mean_absolute_difference_in_changes_between_members_as_percent_of_their_mean_size": 21.7}}}, {"quantity": "the largest rise on the whole way from the reactants to the products, any desorption included, in eV", "methods_and_checks": ["Plane-wave PAW DFT on slabs in VASP 6.6.1, with no zero-point terms. A learned potential proposed the structures, r²SCAN+rVV10 converged them, and any other method is a single point on those. This sort of step missed our check against measurements. Against 4 measured apparent activation energies, of silanes with silica's OH and of water with Al–CH₃, with zero-point terms added, r²SCAN+rVV10 was off by 0.27 eV on average (31% of their mean size), and too low in 2. On the same structures the error was 0.26 eV (30%) in HSE06-D3(BJ), 0.28 eV (33%) in rev-vdW-DF2, 0.48 eV (56%) in RPBE. Of 5 differences over 0.3 eV between those cases, r²SCAN+rVV10 had the right sign in 3, and was off by 0.45 eV (55%) on average. One reference was measured in supercritical CO₂, and one is our slope through two measured rates. No barrier of a metal precursor, or on a nitride, was checked. As a rough test of energies, one molecule's ligand exchanges in r²SCAN+rVV10 released this share of a whole cycle's measured heat, which includes the film's condensation: 72% for Al₂O₃. These checks, and any counts of repeated searches, are from calculations in our DFT code, another code. On our DFT code's structures for 81 cases, VASP's barriers and energies differed from that code's by a mean 0.016 eV in r²SCAN+rVV10 (1.4% of their mean size), by 0.009 eV or less in HSE06-D3(BJ) and RPBE (under 1%), and by 0.031 eV in rev-vdW-DF2 (3%). In the 38 quickest of 64 cases that were repeated whole, r²SCAN+rVV10's values differed by a median 0.013 eV (1%). But three of those searches ended with another path or site, and had values up to fourfold, or 1.5 eV, apart. RPBE has no dispersion term, so can put a state that dispersion binds, as it does a large adsorbed molecule, far too high. The methods' agreement is therefore also counted without it. A value “on a cluster” is a hybrid's on the slab, corrected to the named method on a cluster that is cut from it, and so isn't independent of that hybrid's."], "members": [{"member": "Cl", "r²SCAN+rVV10": 1.56, "HSE06-D3(BJ)": 1.29, "rev-vdW-DF2": 1.51, "RPBE": 1.16, "ωB97M-V on a cluster": 1.39}, {"member": "NMe₂", "r²SCAN+rVV10": 1.08, "HSE06-D3(BJ)": 0.94, "rev-vdW-DF2": 1.0, "RPBE": 1.07, "ωB97M-V on a cluster": 1.03}], "agreement": {"margin": 0.03, "all methods but RPBE and ωB97M-V on a cluster": {"on_each_member's_sign": {"agree": 2, "disagree": 0}, "on_each_pair's_order": {"agree": 1, "disagree": 0}}, "all methods": {"on_each_member's_sign": {"agree": 2, "disagree": 0}, "on_each_pair's_order": {"agree": 1, "disagree": 0}}, "HSE06-D3(BJ) against r²SCAN+rVV10": {"on_each_member's_sign": {"agree": 2, "disagree": 0}, "on_each_pair's_order": {"agree": 1, "disagree": 0}, "mean_difference": -0.205, "mean_absolute_difference_as_percent_of_the_mean_size": 15.5, "mean_absolute_difference_in_changes_between_members_as_percent_of_their_mean_size": 27.1}, "rev-vdW-DF2 against r²SCAN+rVV10": {"on_each_member's_sign": {"agree": 2, "disagree": 0}, "on_each_pair's_order": {"agree": 1, "disagree": 0}, "mean_difference": -0.065, "mean_absolute_difference_as_percent_of_the_mean_size": 4.9, "mean_absolute_difference_in_changes_between_members_as_percent_of_their_mean_size": 6.3}, "RPBE against r²SCAN+rVV10": {"on_each_member's_sign": {"agree": 2, "disagree": 0}, "on_each_pair's_order": {"agree": 1, "disagree": 0}, "mean_difference": -0.205, "mean_absolute_difference_as_percent_of_the_mean_size": 15.5, "mean_absolute_difference_in_changes_between_members_as_percent_of_their_mean_size": 81.3}, "ωB97M-V on a cluster against r²SCAN+rVV10": {"on_each_member's_sign": {"agree": 2, "disagree": 0}, "on_each_pair's_order": {"agree": 1, "disagree": 0}, "mean_difference": -0.11, "mean_absolute_difference_as_percent_of_the_mean_size": 8.3, "mean_absolute_difference_in_changes_between_members_as_percent_of_their_mean_size": 25.0}}}, {"quantity": "the saddle's energy from the gas, in eV", "methods_and_checks": ["Plane-wave PAW DFT on slabs in VASP 6.6.1, with no zero-point terms. A learned potential proposed the structures, r²SCAN+rVV10 converged them, and any other method is a single point on those. This sort of step missed our check against measurements. Against 4 measured apparent activation energies, of silanes with silica's OH and of water with Al–CH₃, with zero-point terms added, r²SCAN+rVV10 was off by 0.27 eV on average (31% of their mean size), and too low in 2. On the same structures the error was 0.26 eV (30%) in HSE06-D3(BJ), 0.28 eV (33%) in rev-vdW-DF2, 0.48 eV (56%) in RPBE. Of 5 differences over 0.3 eV between those cases, r²SCAN+rVV10 had the right sign in 3, and was off by 0.45 eV (55%) on average. One reference was measured in supercritical CO₂, and one is our slope through two measured rates. No barrier of a metal precursor, or on a nitride, was checked. As a rough test of energies, one molecule's ligand exchanges in r²SCAN+rVV10 released this share of a whole cycle's measured heat, which includes the film's condensation: 72% for Al₂O₃. These checks, and any counts of repeated searches, are from calculations in our DFT code, another code. On our DFT code's structures for 81 cases, VASP's barriers and energies differed from that code's by a mean 0.016 eV in r²SCAN+rVV10 (1.4% of their mean size), by 0.009 eV or less in HSE06-D3(BJ) and RPBE (under 1%), and by 0.031 eV in rev-vdW-DF2 (3%). In the 38 quickest of 64 cases that were repeated whole, r²SCAN+rVV10's values differed by a median 0.013 eV (1%). But three of those searches ended with another path or site, and had values up to fourfold, or 1.5 eV, apart. RPBE has no dispersion term, so can put a state that dispersion binds, as it does a large adsorbed molecule, far too high. The methods' agreement is therefore also counted without it. A value “on a cluster” is a hybrid's on the slab, corrected to the named method on a cluster that is cut from it, and so isn't independent of that hybrid's."], "members": [{"member": "Cl", "r²SCAN+rVV10": 1.27, "HSE06-D3(BJ)": 1.1, "rev-vdW-DF2": 1.27, "RPBE": 1.13, "ωB97M-V on a cluster": 1.29}, {"member": "NMe₂", "r²SCAN+rVV10": 0.84, "HSE06-D3(BJ)": 0.87, "rev-vdW-DF2": 0.9, "RPBE": 1.07, "ωB97M-V on a cluster": 0.96}], "agreement": {"margin": 0.03, "all methods but RPBE and ωB97M-V on a cluster": {"on_each_member's_sign": {"agree": 2, "disagree": 0}, "on_each_pair's_order": {"agree": 1, "disagree": 0}}, "all methods": {"on_each_member's_sign": {"agree": 2, "disagree": 0}, "on_each_pair's_order": {"agree": 1, "disagree": 0}}, "HSE06-D3(BJ) against r²SCAN+rVV10": {"on_each_member's_sign": {"agree": 2, "disagree": 0}, "on_each_pair's_order": {"agree": 1, "disagree": 0}, "mean_difference": -0.07, "mean_absolute_difference_as_percent_of_the_mean_size": 9.5, "mean_absolute_difference_in_changes_between_members_as_percent_of_their_mean_size": 46.5}, "rev-vdW-DF2 against r²SCAN+rVV10": {"on_each_member's_sign": {"agree": 2, "disagree": 0}, "on_each_pair's_order": {"agree": 1, "disagree": 0}, "mean_difference": 0.03, "mean_absolute_difference_as_percent_of_the_mean_size": 2.8, "mean_absolute_difference_in_changes_between_members_as_percent_of_their_mean_size": 14.0}, "RPBE against r²SCAN+rVV10": {"on_each_member's_sign": {"agree": 2, "disagree": 0}, "on_each_pair's_order": {"agree": 1, "disagree": 0}, "mean_difference": 0.045, "mean_absolute_difference_as_percent_of_the_mean_size": 17.5, "mean_absolute_difference_in_changes_between_members_as_percent_of_their_mean_size": 86.0}, "ωB97M-V on a cluster against r²SCAN+rVV10": {"on_each_member's_sign": {"agree": 2, "disagree": 0}, "on_each_pair's_order": {"agree": 1, "disagree": 0}, "mean_difference": 0.07, "mean_absolute_difference_as_percent_of_the_mean_size": 6.6, "mean_absolute_difference_in_changes_between_members_as_percent_of_their_mean_size": 23.3}}}, {"quantity": "the adsorption energy, in eV", "methods_and_checks": ["Plane-wave PAW DFT on slabs in VASP 6.6.1, with no zero-point terms. A learned potential proposed the structures, r²SCAN+rVV10 converged them, and any other method is a single point on those. This sort of step missed our check against measurements. Against 4 measured apparent activation energies, of silanes with silica's OH and of water with Al–CH₃, with zero-point terms added, r²SCAN+rVV10 was off by 0.27 eV on average (31% of their mean size), and too low in 2. On the same structures the error was 0.26 eV (30%) in HSE06-D3(BJ), 0.28 eV (33%) in rev-vdW-DF2, 0.48 eV (56%) in RPBE. Of 5 differences over 0.3 eV between those cases, r²SCAN+rVV10 had the right sign in 3, and was off by 0.45 eV (55%) on average. One reference was measured in supercritical CO₂, and one is our slope through two measured rates. No barrier of a metal precursor, or on a nitride, was checked. As a rough test of energies, one molecule's ligand exchanges in r²SCAN+rVV10 released this share of a whole cycle's measured heat, which includes the film's condensation: 72% for Al₂O₃. These checks, and any counts of repeated searches, are from calculations in our DFT code, another code. On our DFT code's structures for 81 cases, VASP's barriers and energies differed from that code's by a mean 0.016 eV in r²SCAN+rVV10 (1.4% of their mean size), by 0.009 eV or less in HSE06-D3(BJ) and RPBE (under 1%), and by 0.031 eV in rev-vdW-DF2 (3%). In the 38 quickest of 64 cases that were repeated whole, r²SCAN+rVV10's values differed by a median 0.013 eV (1%). But three of those searches ended with another path or site, and had values up to fourfold, or 1.5 eV, apart. RPBE has no dispersion term, so can put a state that dispersion binds, as it does a large adsorbed molecule, far too high. The methods' agreement is therefore also counted without it. A value “on a cluster” is a hybrid's on the slab, corrected to the named method on a cluster that is cut from it, and so isn't independent of that hybrid's."], "members": [{"member": "Cl", "r²SCAN+rVV10": -0.08, "HSE06-D3(BJ)": -0.12, "rev-vdW-DF2": -0.1, "RPBE": -0.04, "ωB97M-V on a cluster": -0.1}, {"member": "NMe₂", "r²SCAN+rVV10": -0.05, "HSE06-D3(BJ)": -0.07, "rev-vdW-DF2": -0.06, "RPBE": 0.05, "ωB97M-V on a cluster": -0.07}], "agreement": {"margin": 0.03, "all methods but RPBE and ωB97M-V on a cluster": {"on_each_member's_sign": {"agree": 2, "disagree": 0}, "on_each_pair's_order": {"agree": 0, "disagree": 0, "too_close_to_tell": 1}}, "all methods": {"on_each_member's_sign": {"agree": 1, "disagree": 1}, "on_each_pair's_order": {"agree": 0, "disagree": 0, "too_close_to_tell": 1}}, "HSE06-D3(BJ) against r²SCAN+rVV10": {"on_each_member's_sign": {"agree": 2, "disagree": 0}, "on_each_pair's_order": {"agree": 0, "disagree": 0, "too_close_to_tell": 1}, "mean_difference": -0.03, "mean_absolute_difference_as_percent_of_the_mean_size": 46.2, "mean_absolute_difference_in_changes_between_members_as_percent_of_their_mean_size": null}, "rev-vdW-DF2 against r²SCAN+rVV10": {"on_each_member's_sign": {"agree": 2, "disagree": 0}, "on_each_pair's_order": {"agree": 0, "disagree": 0, "too_close_to_tell": 1}, "mean_difference": -0.015, "mean_absolute_difference_as_percent_of_the_mean_size": 23.1, "mean_absolute_difference_in_changes_between_members_as_percent_of_their_mean_size": null}, "RPBE against r²SCAN+rVV10": {"on_each_member's_sign": {"agree": 1, "disagree": 1}, "on_each_pair's_order": {"agree": 0, "disagree": 0, "too_close_to_tell": 1}, "mean_difference": 0.07, "mean_absolute_difference_as_percent_of_the_mean_size": 107.7, "mean_absolute_difference_in_changes_between_members_as_percent_of_their_mean_size": null}, "ωB97M-V on a cluster against r²SCAN+rVV10": {"on_each_member's_sign": {"agree": 2, "disagree": 0}, "on_each_pair's_order": {"agree": 0, "disagree": 0, "too_close_to_tell": 1}, "mean_difference": -0.02, "mean_absolute_difference_as_percent_of_the_mean_size": 30.8, "mean_absolute_difference_in_changes_between_members_as_percent_of_their_mean_size": null}}}, {"quantity": "the reaction energy, in eV", "methods_and_checks": ["Plane-wave PAW DFT on slabs in VASP 6.6.1, with no zero-point terms. A learned potential proposed the structures, r²SCAN+rVV10 converged them, and any other method is a single point on those. This sort of step missed our check against measurements. Against 4 measured apparent activation energies, of silanes with silica's OH and of water with Al–CH₃, with zero-point terms added, r²SCAN+rVV10 was off by 0.27 eV on average (31% of their mean size), and too low in 2. On the same structures the error was 0.26 eV (30%) in HSE06-D3(BJ), 0.28 eV (33%) in rev-vdW-DF2, 0.48 eV (56%) in RPBE. Of 5 differences over 0.3 eV between those cases, r²SCAN+rVV10 had the right sign in 3, and was off by 0.45 eV (55%) on average. One reference was measured in supercritical CO₂, and one is our slope through two measured rates. No barrier of a metal precursor, or on a nitride, was checked. As a rough test of energies, one molecule's ligand exchanges in r²SCAN+rVV10 released this share of a whole cycle's measured heat, which includes the film's condensation: 72% for Al₂O₃. These checks, and any counts of repeated searches, are from calculations in our DFT code, another code. On our DFT code's structures for 81 cases, VASP's barriers and energies differed from that code's by a mean 0.016 eV in r²SCAN+rVV10 (1.4% of their mean size), by 0.009 eV or less in HSE06-D3(BJ) and RPBE (under 1%), and by 0.031 eV in rev-vdW-DF2 (3%). In the 38 quickest of 64 cases that were repeated whole, r²SCAN+rVV10's values differed by a median 0.013 eV (1%). But three of those searches ended with another path or site, and had values up to fourfold, or 1.5 eV, apart. RPBE has no dispersion term, so can put a state that dispersion binds, as it does a large adsorbed molecule, far too high. The methods' agreement is therefore also counted without it. A value “on a cluster” is a hybrid's on the slab, corrected to the named method on a cluster that is cut from it, and so isn't independent of that hybrid's."], "members": [{"member": "Cl", "note": "In RPBE another of its products lies lower.", "r²SCAN+rVV10": 1.29, "HSE06-D3(BJ)": 1.1, "rev-vdW-DF2": 1.27, "RPBE": 0.83}, {"member": "NMe₂", "r²SCAN+rVV10": 0.64, "HSE06-D3(BJ)": 0.4, "rev-vdW-DF2": 0.64, "RPBE": -0.21}], "agreement": {"margin": 0.03, "all methods but RPBE": {"on_each_member's_sign": {"agree": 2, "disagree": 0}, "on_each_pair's_order": {"agree": 1, "disagree": 0}}, "all methods": {"on_each_member's_sign": {"agree": 1, "disagree": 1}, "on_each_pair's_order": {"agree": 1, "disagree": 0}}, "HSE06-D3(BJ) against r²SCAN+rVV10": {"on_each_member's_sign": {"agree": 2, "disagree": 0}, "on_each_pair's_order": {"agree": 1, "disagree": 0}, "mean_difference": -0.215, "mean_absolute_difference_as_percent_of_the_mean_size": 22.3, "mean_absolute_difference_in_changes_between_members_as_percent_of_their_mean_size": 7.7}, "rev-vdW-DF2 against r²SCAN+rVV10": {"on_each_member's_sign": {"agree": 2, "disagree": 0}, "on_each_pair's_order": {"agree": 1, "disagree": 0}, "mean_difference": -0.01, "mean_absolute_difference_as_percent_of_the_mean_size": 1.0, "mean_absolute_difference_in_changes_between_members_as_percent_of_their_mean_size": 3.1}, "RPBE against r²SCAN+rVV10": {"on_each_member's_sign": {"agree": 1, "disagree": 1}, "on_each_pair's_order": {"agree": 1, "disagree": 0}, "mean_difference": -0.655, "mean_absolute_difference_as_percent_of_the_mean_size": 67.9, "mean_absolute_difference_in_changes_between_members_as_percent_of_their_mean_size": 60.0}}}]}